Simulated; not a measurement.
{"formula": "CsH", "space_group": "Fm-3m", "property": "relaxed structure and ground state", "method": {"name": "r²SCAN", "program": "VASP 6.6.1", "in_general": "The crystal is relaxed with density functional theory in VASP, a plane-wave PAW code, using r²SCAN, a meta-GGA functional, with spin. DFT starts from a learned potential's guess (PET-MAD or PET-OMat) where that lies near the starting structure, and from the starting structure too where the guess goes far. A few collinear magnetic orders are tried wherever a moment survives, and the relaxation keeps the starting symmetry unless such an order lowers it. All this is at 0 K, for perfectly ordered crystals, without zero-point energy, spin–orbit coupling, a Hubbard U or long-range dispersion forces. VASP gives the energies, forces and stresses, and our own optimiser moves the atoms and the cell, with the stress corrected for the finite cutoff."}, "structure": {"cell": {"a": 6.376}, "sites": [["Cs", "4a", 0, 0, 0], ["H", "4b", 0.5, 0.5, 0.5]], "relaxed_in": "r²SCAN", "starting_structure": "a measured one from the Crystallography Open Database", "before_relaxation": {"space_group": "Fm-3m", "cell": {"a": 6.376}, "sites": [["Cs", "4a", 0, 0, 0], ["H", "4b", 0.5, 0.5, 0.5]]}}, "values": {"volume_Å3_per_atom": 32.4, "density_g_per_cm3": 3.43, "formation_energy_eV_per_atom": -0.261, "cohesive_energy_eV_per_atom": 1.77, "band_gap_eV": 2.68, "least_direct_gap_eV": 2.68, "magnetic_order": "none"}, "measured": ["Measured at an unlisted temperature: a = 6.376 Å (Wyckoff, Crystal Structures, volume 1, 1963; COD 9008622). The relaxed volume is the same."], "notes_on_the_results": {"notes": ["Relaxed CsH: space group Fm-3m, 2 atoms in the primitive cell, 32.40 Å³ per atom, 3.43 g/cm³", "Neighbours: Cs has 6 H at 3.19 Å [CsH₆ octahedron]. H has 6 Cs at 3.19 Å.", "Formation energy: −0.261 eV per atom, from bcc Cs (space group Im-3m) and H₂ molecules.", "Cohesive energy: 1.77 eV per atom, from free atoms. The elements' own are Cs 0.69, H 2.33.", "Magnetism: no moments survive from a start with parallel spins.", "Band gap (r²SCAN): 2.68 eV, direct, at L."]}, "run_times": {"this_calculation": ["VASP, r²SCAN single point, 2 runs (2 atoms): 13 s (7×7×7 k-mesh) and 14 s (4×4×4 k-mesh, spin-polarised, light settings) on 4 vCPUs (AMD EPYC).", "The learned potential PET-OMat, finite-difference Hessian to precondition DFT's relaxation (2 atoms): 9 s on 4 vCPUs (AMD EPYC).", "VASP, r²SCAN relaxation (2 atoms, 4×4×4 k-mesh, 3 steps): 29 s on 4 vCPUs (AMD EPYC).", "VASP, r²SCAN single point with band energies (2 atoms, 5×5×5 k-mesh, bands at 67 k-points): 28 s on 4 vCPUs (AMD EPYC).", "Together these used 6.2 vCPU-minutes."]}}